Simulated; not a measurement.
{"formula": "Zn2(O2)F4", "space_group": "Cm", "property": "Bader charges", "method": {"name": "r²SCAN+rVV10, with Bader's analysis of the density", "program": "our DFT code", "known_error": "In our tests on over 100 crystals, our DFT code's and VASP's mean charges of an element differed by 0.01 e in the median, and by about 0.3 e at most, in perchlorates, where our DFT code's match a calculation with all the electrons."}, "notes": ["A Bader charge is not an oxidation state: in a salt it's usually smaller, and in an alloy it also counts how the atoms share the space.", "Our own script averages the atoms' charges, and gives any maximum of the density on a bond between two like atoms of a non-metal or metalloid to those atoms.", "The remaining notes are on the crystal's structure and ground state.", "Where the moments lie on non-metals, the gap in r²SCAN+rVV10 can be far narrower than a hybrid functional's.", "r²SCAN+rVV10 can choose the wrong magnetic order, or give one to a crystal that really has none."], "caution": "The crystal's structure or ground state is in some doubt; see the notes after the results.", "structure": {"cell": {"a": 5.417, "b": 3.119, "c": 11.936, "beta": 90.59}, "sites": [["Zn", "2a", 0, 0, 0], ["Zn", "2a", 0.3263, 0, 0.6624], ["O", "2a", 0.015, 0, 0.2825], ["O", "2a", 0.9763, 0, 0.3813], ["F", "2a", 0.3315, 0, 0.9204], ["F", "2a", 0.6578, 0, 0.582], ["F", "2a", 0.6686, 0, 0.0804], ["F", "2a", 0.9948, 0, 0.742]], "relaxed_in": "r²SCAN+rVV10", "starting_structure": "a calculated one from the Alexandria database"}, "values": {"mean_charges_e": {"Zn": 1.51, "O": 0.0, "F": -0.75}, "mean_basin_volumes_Å3": {"Zn": 8.8, "O": 15.0, "F": 13.3}}, "ground_state": {"method": "r²SCAN+rVV10", "program": "our DFT code", "energy_above_hull_meV_per_atom": 71, "magnetic_order": "antiferromagnetic"}, "notes_on_the_results": {"notes": ["The remaining notes are on the crystal's structure and ground state.", "In its magnetic order, a distortion strains the crystal by up to 0.4% and shifts atoms by up to 0.09 Å, which is averaged out in the structure that is given."]}, "run_times": {"this_property": ["Our DFT code, r²SCAN+rVV10 single point with Bader charges (16 atoms, 192 k-points, spin-polarised): 43 s on 16 vCPUs (AMD EPYC)."]}}